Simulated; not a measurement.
{"formula": "K2NaZnB5O10", "space_group": "C2/c", "property": "orbital make-up of the electronic states", "method": {"name": "r²SCAN, with Löwdin's projections of the states", "program": "our DFT code", "known_error": "In our tests on 61 crystals, our DFT code and VASP agreed within 0.05 eV on a centre and 1 point on a share nine times in ten, but another choice of orbitals often changes a share by 10 to 60% of itself, and typically moves a centre by 0.1 eV, or by 0.3 for an early metal's d and 0.7 for a metal's p."}, "notes": ["Our DFT code projects the states on free atoms' orbitals, made orthogonal by Löwdin's method, and our own script averages over energy, so counts and shares are approximate.", "A shell's centre is the mean energy of the middle 80% of its filled states, over all its element's atoms, and its marks are the means around their 10% and 90% points. Its count includes its share of the bonds, so a formally empty shell has one too.", "What a shell has below the lowest energy that is counted, as in the 2s bands of N, O and F, is left out, so its count can be short.", "In our tests against measurement (in arXiv:1505.05245 and arXiv:2007.11150), r²SCAN put the d states of Zn and Cd 1.6 to 3.2 eV too high.", "Energies are from the valence-band top, and states are counted down to −12 eV, or −17 for K 3p and Zn 3d. A shell may have gaps between its marks, so its centre is a mean and needn't be a level. Weight in a distant band can pull a mark far out, and the centre too.", "The shares of the highest filled and the lowest empty state are means over any states that are degenerate with them. Those within 0.3 eV can differ, since a flatter band nearby can outweigh that state.", "The remaining notes are on the crystal's structure and ground state.", "The gap in r²SCAN is typically 20 to 30% too narrow, by our tests."], "caution": "Some of these results are doubtful; see the notes after them.", "values": {"filled_shells": {"K 3p": {"electrons_per_atom": 6.0, "centre_eV": -11.4, "lower_mark_eV": -11.5, "upper_mark_eV": -11.3}, "Zn 3d": {"electrons_per_atom": 9.9, "centre_eV": -3.55, "lower_mark_eV": -4.8, "upper_mark_eV": -1.3}, "B 2p": {"electrons_per_atom": 1.1, "centre_eV": -4.86, "lower_mark_eV": -7.3, "upper_mark_eV": -2.1}, "O 2p": {"electrons_per_atom": 5.0, "centre_eV": -2.87, "lower_mark_eV": -7.0, "upper_mark_eV": -0.5}}, "shares_within_0.3_eV_of_the_valence_band_top_percent": {"O 2p": 86, "Zn 3d": 10, "B 2p": 1, "the rest": 3}, "shares_within_0.3_eV_of_the_conduction_band_bottom_percent": {"O 2p": 2, "B 2p": 2, "the rest": 96}, "shares_of_the_highest_filled_state_percent": {"O 2p": 84, "Zn 3d": 13, "B 2p": 1, "the rest": 3}, "shares_of_the_lowest_empty_state_percent": {"B 2p": 1, "O 2p": 1, "the rest": 98}}, "structure": {"cell": {"a": 7.948, "b": 12.909, "c": 19.418, "beta": 99.77}, "sites": [["K", "8f", 0.0458, 0.0836, 0.4227], ["K", "8f", 0.0958, 0.4063, 0.9385], ["Na", "4e", 0, 0.3536, 0.25], ["Na", "4e", 0, 0.8547, 0.25], ["Zn", "8f", 0.1988, 0.3442, 0.1108], ["B", "8f", 0.0293, 0.1576, 0.5825], ["B", "8f", 0.1605, 0.3434, 0.4153], ["B", "8f", 0.216, 0.2724, 0.6693], ["B", "8f", 0.2335, 0.1729, 0.2037], ["B", "8f", 0.2361, 0.4606, 0.7055], ["O", "8f", 0.0275, 0.3801, 0.4418], ["O", "8f", 0.0534, 0.2238, 0.6386], ["O", "8f", 0.1253, 0.1234, 0.9473], ["O", "8f", 0.1426, 0.2747, 0.3602], ["O", "8f", 0.174, 0.1221, 0.5563], ["O", "8f", 0.2084, 0.3844, 0.6546], ["O", "8f", 0.2089, 0.1982, 0.1362], ["O", "8f", 0.2367, 0.0684, 0.2236], ["O", "8f", 0.2397, 0.4386, 0.1907], ["O", "8f", 0.2461, 0.2533, 0.7442]], "relaxed_in": "r²SCAN", "starting_structure": "a calculated one from the Materials Project"}, "ground_state": {"method": "r²SCAN", "program": "our DFT code", "energy_above_hull_meV_per_atom": 1, "magnetic_order": "none"}, "notes_on_the_results": {"notes": ["The highest energy at which K 3p holds most of the states is −11.20 eV, and the next band begins 2.55 eV above that.", "The rest of the states lies in shells that aren't named, such as most elements' outer s, or in no orbital, as between the atoms. At the conduction-band bottom it is so large that the named shells are a poor description. Most metals' empty p shells aren't projected on, so their neighbours' counts and shares take in part of that weight."]}, "run_times": {"this_property": ["Our DFT code, r²SCAN single point with density of states (76 atoms, 48 k-points, 243-point k-mesh for the density of states): 5.7 min on 16 vCPUs (AMD EPYC)."]}}